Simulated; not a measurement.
{"formula": "AgTe2", "space_group": "Pnnm", "property": "relaxed structure and formation energy", "method": {"name": "r²SCAN+rVV10", "program": "dft"}, "notes": ["A learned potential took the relaxation's first steps, and DFT finished it. No distortion of lower symmetry was looked for, except any that an order of spins or orbitals brings, so the crystal may be unstable against one.", "The values with spin–orbit coupling rest on a further run, with no atom moved. All the others leave it out.", "The hull is built from a list of measured and predicted phases of these elements, in the same method. Most of those were relaxed by a learned potential and then loosely by DFT, which in a few left the potential's cell as it was.", "In our tests the cohesive energies of 22 transition metals missed by 0.4 eV per atom on average, and a compound carries its elements' errors in proportion.", "The states at the Fermi level are averaged over about 0.1 eV.", "The formation energy is relative to fcc Ag and trigonal Te."], "structure": {"cell": {"a": 5.741, "b": 7.084, "c": 4.24}, "sites": [["Ag", "2a", 0, 0, 0], ["Te", "4g", 0.1857, 0.3819, 0]], "relaxed_in": "r²SCAN+rVV10", "before_relaxation": {"source": "a calculated one from the Alexandria database", "space_group": "Pnnm", "cell": {"a": 5.739, "b": 7.201, "c": 4.336}, "sites": [["Ag", "2a", 0, 0, 0], ["Te", "4g", 0.1887, 0.3834, 0]]}}, "values": {"formation_energy_eV_per_atom": -0.029, "energy_above_hull_meV_per_atom": 12, "cohesive_energy_eV_per_atom": 2.75, "band_gap_eV": 0.0, "states_at_fermi_level_per_eV_per_atom": 0.47, "unenhanced_sommerfeld_coefficient_mJ_per_K2_per_mol_of_atoms": 1.11, "density_g_per_cm3": 6.99, "volume_Å3_per_atom": 28.74, "magnetic_order": "none", "formation_energy_with_spin_orbit_eV_per_atom": -0.028, "band_gap_with_spin_orbit_eV": 0.0, "states_at_fermi_level_with_spin_orbit_per_eV_per_atom": 0.47, "dimensions_of_bonding": 3, "is_polar": false, "nearest_neighbours_Å": {"Te–Te": 2.71, "Ag–Te": 2.91}, "neighbours": {"Ag": "6 Te at 2.91 Å [AgTe₆ octahedron, angles 86 to 94°]", "Te": "1 Te at 2.71 Å and 3 Ag at 2.91 Å"}, "lowest_mixture_of_other_formulas": [{"formula": "Ag2Te", "space_group": "P2_1/c", "share_of_atoms": 0.5, "formation_energy_eV_per_atom": -0.081, "structure_is_from": "the Materials Project"}, {"formula": "Te", "share_of_atoms": 0.5}], "energy_above_that_mixture_meV_per_atom": 12}, "notes_on_the_results": {"notes": ["Through its 6 Te, Ag shares edges with 2 Ag, and corners with 8 Ag (Ag–Te–Ag 120°).", "Another structure of this formula, one built by analogy with a form of CuTe₂, in space group Pa-3, lies 2 meV per atom below the crystal, which counts as a tie, and its volume is about 2% smaller.", "No lower state came from starting with parallel or opposed spins."], "on_the_method": {"known_error": "On compounds with a large volume per atom in our tests, it missed measured formation enthalpies by 0.06 eV per atom and volumes by 1.7% on average. Its competing phases and elements may have used any of our builds. Put on one zero, their energies agreed within 0.13 meV per atom in nine of ten, but about one magnetic run in fifty ended in another state."}}, "run_times": {"relaxation_and_ground_state": ["The learned potential PET-MAD, first guess at the structure, which DFT may not use (6 atoms): 18 s on 4 vCPUs (AMD EPYC).", "r²SCAN+rVV10 single point, 9 runs (6 atoms): from 6 s (200 k-points, light settings) to 17 s (200 k-points, spin-polarised, light settings) on 4 vCPUs (AMD EPYC), summing to 1.8 min.", "r²SCAN+rVV10 single point, 5 runs (spin-polarised, light settings): from 8 s (6 atoms, 200 k-points) to 10 s (12 atoms, 90 k-points) on 16 vCPUs (AMD EPYC), summing to 45 s.", "r²SCAN+rVV10 relaxation, 2 runs (6 atoms): 9 s (224 k-points, 6 steps) and 12 s (480 k-points, 5 steps) on 16 vCPUs (AMD EPYC).", "r²SCAN+rVV10 single point with band energies (6 atoms, 240 k-points, bands at 246 k-points): 7 s on 16 vCPUs (AMD EPYC).", "r²SCAN+rVV10 single point with density of states (6 atoms, 96 k-points, 768-point k-mesh for the density of states): 23 s on 4 vCPUs (AMD EPYC).", "r²SCAN+rVV10+SOC single point with density of states (6 atoms, 96 k-points, 768-point k-mesh for the density of states): 18 s on 16 vCPUs (AMD EPYC).", "Together these used 34 vCPU-minutes."]}}